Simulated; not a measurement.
{"material": "amorphous SiO₂/largely crystalline HfO₂ with an oxide layer of 50% Mo and 50% Ti", "family": "dipole layers between amorphous silica and largely crystalline hafnia", "design": {"dopant": "Mo", "codopant": "Ti", "share": 50}, "added_cations_1e14_per_cm2": {"Mo": 3.63, "Ti": 3.63}, "method": "Learned potentials made this structure. NEP89 quenched the two films, and PET-MAD relaxed them, and then, with every mass set to 25 u, melted the middle of the stack at 5000 K, held it at 3200 K for 4.5 ps, cooled it to 1400 K in 9 ps and then to 100 K, and relaxed it. r²SCAN at 500 eV (PAW, Γ point, dipole correction) then relaxed it for up to 12 steps, towards 0.12 eV/Å. Atoms tagged 0 stayed where the potentials put them, and those tagged 2 moved as one body. The undoped stacks' and crystalline oxides' values were calculated beforehand in the DFT code, with the same PAW files. A threshold shift is the vacuum step of a blank, which is the same stack with a layer of HfO₂, less this stack's.", "check_against_measurements": "This method missed its check: for six elements, differences between mean shifts were 0.32 V off, where 0.25 was allowed and predicting no change gives 0.44. That supports a large change's direction, and not its size. The other quantities are unchecked. No measured shift was compared for Mo. Measured with Ti alone, in other stacks: about +0.25 V for 1 nm of its oxide (Maeng et al., Applied Physics Letters 96, 082905, 2010).", "limits": "There is no silicon channel, gate metal or fixed charge, and the layer was put at the interface by hand. The potentials have no explicit long-range electrostatics. PET-MAD's energies favour large dipoles more than r²SCAN's do, so it probably exaggerates differences between layers. The slab's free faces can set its gap. The melt's height is fixed by an assumed volume for each oxide, which the added thickness mostly repeats.", "note": "This is one small glass. Its step scatters from glass to glass by 0.6 to 1.2 V, depending on the layer, so only the mean of many is a prediction. A state's shares are as the DFT code divides it among the atoms, and another division would give other shares.", "zero_of_the_shifts": "The blank only adds HfO₂ to HfO₂, which should shift nothing, yet its vacuum step lies 0.26 ± 0.05 V from that of the stack with no layer, for an unknown cause. So the zero of these shifts is unsure by about that much, and those from the blank were mostly more negative than the measured ones.", "threshold_shift_of_all_cells_V": {"mean": -0.268, "standard_error": 0.067, "cells": 127, "mean_from_the_stack_with_no_layer": -0.002}, "r2SCAN": {"vacuum_step_hafnia_less_silica_eV": -0.316, "slab_gap_eV": 1.019, "highest_filled_state_shares": {"O": 0.96, "Si": 0.0, "Hf": 0.04, "Mo": 0.0, "Ti": 0.0}, "lowest_empty_state_shares": {"O": 0.39, "Si": 0.02, "Hf": 0.01, "Mo": 0.58, "Ti": 0.0}, "threshold_shift_V": -1.365, "largest_force_left_eV_per_angstrom": 0.112, "dopants": {"Mo": {"effective_coordination_number": 4.33, "oxygen_bond_angstrom": 1.813, "share_of_its_oxygens_on_Si": 0.17, "share_of_its_oxygens_on_Hf": 0.67}, "Ti": {"effective_coordination_number": 4.08, "oxygen_bond_angstrom": 1.843, "share_of_its_oxygens_on_Si": 0.25, "share_of_its_oxygens_on_Hf": 0.75}}, "Si_O_Si_bridges": 43, "oxygens_on_one_Si": 10, "O_O_bonds": 0}, "structure_from_the_learned_potentials": {"cell_angstrom": [10.5, 10.5, 30.0], "elements": "O O Si O O Si O Si Si O O O Si O O O O O O O O O O Si O O O O O Si Si O Si Si O O O O Si O O O O Si Si O Si Si Si O O Si Si O Si O O O Si O O O Si O Si O O Si O O O Si O O Hf O O O Hf O Hf O O O O O O Hf O O Hf O O O O O Hf O Hf O Hf O Hf O Hf Hf O Hf Hf Hf O Hf O O Hf O O Hf O Hf O Hf O O O O O O O O Hf Hf O Hf O O O O Hf O Hf O O O O Mo O O Ti Ti O O O O O Mo O O Ti Ti Mo O O O O Mo O O O O O O", "tags": "1011100100000111101111000110011001011110001000101000001011010010000110101212212112111221121111211222112222122221212121221122122111121112222112121111111111111111111111111111", "positions_angstrom": [[6.566, 6.776, 10.966], [4.267, 9.809, 8.821], [2.964, 1.617, 11.544], [0.286, 4.58, 11.58], [2.831, 1.302, 9.962], [1.011, 0.326, 6.774], [6.202, 9.382, 6.9], [7.316, 10.401, 12.158], [4.406, 6.244, 7.242], [1.91, 1.123, 5.672], [3.037, 5.492, 7.633], [6.726, 3.792, 5.213], [10.164, 8.204, 6.661], [1.134, 6.537, 9.975], [5.001, 4.791, 12.73], [1.798, 0.721, 12.293], [0.304, 10.12, 15.021], [7.624, 4.59, 7.631], [2.193, 9.323, 10.505], [3.917, 0.677, 14.58], [2.912, 3.129, 12.007], [4.389, 1.026, 12.002], [8.337, 10.475, 7.891], [10.288, 6.881, 9.202], [7.386, 8.302, 8.94], [1.836, 4.063, 9.402], [7.696, 9.065, 11.363], [5.408, 3.419, 7.494], [9.9, 5.67, 8.196], [2.003, 9.594, 12.097], [4.487, 10.485, 13.248], [10.489, 1.35, 7.479], [3.357, 1.663, 6.199], [1.516, 5.109, 10.616], [8.288, 2.269, 6.559], [8.688, 3.028, 11.659], [2.762, 5.549, 11.555], [6.078, 10.125, 13.168], [7.69, 7.784, 10.403], [9.252, 4.658, 5.709], [2.946, 2.609, 7.48], [0.332, 9.541, 6.048], [3.414, 9.251, 12.869], [2.288, 4.052, 7.808], [7.985, 3.82, 6.241], [8.599, 2.178, 9.195], [7.702, 2.518, 10.481], [4.647, 9.438, 7.28], [2.795, 10.298, 9.332], [0.233, 6.815, 6.026], [1.908, 10.267, 7.998], [6.268, 4.406, 8.484], [8.918, 1.454, 7.797], [4.84, 5.424, 5.877], [3.413, 4.542, 12.639], [10.433, 8.205, 8.275], [3.364, 0.547, 17.315], [6.611, 3.664, 9.936], [7.622, 9.087, 7.554], [9.145, 7.072, 10.342], [4.16, 0.255, 6.427], [5.475, 5.844, 8.451], [9.494, 4.172, 12.458], [4.175, 7.852, 7.033], [10.364, 5.351, 6.664], [8.543, 8.26, 6.501], [1.026, 4.237, 6.807], [2.54, 3.908, 15.468], [8.139, 9.649, 15.347], [4.233, 2.712, 5.283], [7.084, 1.164, 11.158], [5.255, 3.833, 5.898], [9.734, 4.046, 14.082], [6.738, 0.784, 24.727], [9.561, 2.859, 20.315], [6.742, 4.284, 24.737], [1.487, 0.782, 24.728], [5.572, 3.83, 20.912], [2.783, 9.525, 24.358], [0.84, 7.292, 16.809], [8.81, 6.122, 20.834], [9.508, 2.532, 22.968], [0.212, 1.289, 20.602], [5.336, 0.901, 21.289], [2.974, 4.028, 21.232], [9.18, 7.784, 24.78], [6.786, 6.031, 22.775], [2.256, 0.419, 15.711], [0.023, 3.027, 18.542], [6.783, 9.534, 22.77], [10.482, 2.862, 16.51], [2.879, 0.668, 20.491], [10.146, 7.618, 21.071], [5.488, 1.771, 19.127], [6.788, 2.541, 22.773], [3.032, 2.636, 18.824], [8.494, 5.642, 14.778], [1.535, 6.028, 22.775], [2.785, 2.528, 24.361], [6.739, 7.785, 24.729], [9.901, 8.927, 19.425], [4.387, 6.16, 19.991], [8.035, 9.531, 24.354], [4.255, 9.527, 22.968], [0.121, 0.782, 23.254], [8.036, 2.53, 24.358], [0.864, 1.139, 17.09], [8.036, 6.031, 24.36], [2.784, 6.026, 24.363], [0.12, 7.781, 23.254], [3.928, 7.778, 24.785], [6.691, 0.045, 20.087], [3.933, 4.277, 24.787], [10.288, 4.54, 21.156], [5.369, 7.779, 23.257], [7.164, 7.007, 20.196], [4.258, 6.029, 22.975], [1.511, 1.285, 19.026], [1.487, 7.778, 24.73], [0.124, 4.282, 23.258], [1.288, 9.63, 19.159], [3.178, 9.233, 20.047], [9.18, 0.779, 24.779], [9.507, 9.532, 22.962], [9.585, 6.824, 18.779], [3.928, 0.773, 24.781], [1.538, 2.538, 22.774], [1.45, 4.523, 16.524], [9.262, 9.948, 17.741], [5.259, 8.959, 20.151], [2.535, 5.83, 20.783], [5.374, 4.281, 23.262], [9.477, 7.559, 14.426], [3.984, 2.405, 20.665], [7.805, 1.915, 19.971], [4.26, 2.531, 22.974], [1.534, 9.529, 22.771], [9.183, 4.279, 24.781], [5.369, 0.779, 23.255], [2.655, 7.808, 21.146], [4.705, 2.066, 17.335], [1.491, 4.281, 24.736], [5.328, 8.829, 15.866], [9.508, 6.031, 22.971], [1.74, 2.478, 15.207], [3.969, 8.025, 16.447], [6.849, 6.812, 13.949], [6.304, 1.266, 16.42], [5.597, 7.243, 19.334], [6.628, 3.398, 19.573], [4.023, 3.65, 16.109], [8.48, 9.777, 20.372], [2.596, 8.881, 15.681], [6.791, 10.013, 18.117], [9.518, 5.045, 16.582], [9.74, 9.264, 13.979], [2.688, 4.7, 14.074], [8.74, 0.021, 13.026], [5.509, 5.172, 16.599], [6.476, 5.894, 12.548], [0.318, 5.96, 17.667], [4.001, 6.296, 15.915], [0.616, 8.934, 12.697], [8.317, 5.324, 12.654], [5.795, 3.918, 17.93], [7.853, 0.193, 16.754], [5.943, 6.633, 17.574], [8.15, 4.447, 19.758], [3.733, 8.214, 18.255], [1.509, 5.691, 19.006], [6.9, 4.788, 15.528], [8.824, 1.765, 16.409]]}, "structure_after_r2SCAN": {"cell_angstrom": [10.5, 10.5, 30.0], "elements": "O O Si O O Si O Si Si O O O Si O O O O O O O O O O Si O O O O O Si Si O Si Si O O O O Si O O O O Si Si O Si Si Si O O Si Si O Si O O O Si O O O Si O Si O O Si O O O Si O O Hf O O O Hf O Hf O O O O O O Hf O O Hf O O O O O Hf O Hf O Hf O Hf O Hf Hf O Hf Hf Hf O Hf O O Hf O O Hf O Hf O Hf O O O O O O O O Hf Hf O Hf O O O O Hf O Hf O O O O Mo O O Ti Ti O O O O O Mo O O Ti Ti Mo O O O O Mo O O O O O O", "tags": "1011100100000111101111000110011001011110001000101000001011010010000110101212212112111221121111211222112222122221212121221122122111121112222112121111111111111111111111111111", "positions_angstrom": [[6.642, 6.976, 11.11], [4.267, 9.809, 8.821], [3.15, 1.675, 11.488], [0.475, 4.636, 11.598], [2.904, 1.356, 9.915], [1.011, 0.326, 6.774], [6.202, 9.382, 6.9], [7.537, 10.491, 12.153], [4.406, 6.244, 7.242], [1.91, 1.123, 5.672], [3.037, 5.492, 7.633], [6.726, 3.792, 5.213], [10.164, 8.204, 6.661], [1.172, 6.562, 9.93], [5.226, 4.901, 12.672], [1.994, 0.816, 12.289], [0.626, 10.264, 14.982], [7.624, 4.59, 7.631], [2.25, 9.386, 10.506], [4.185, 0.791, 14.469], [3.195, 3.188, 11.948], [4.569, 1.01, 11.86], [8.337, 10.475, 7.891], [10.288, 6.881, 9.202], [7.386, 8.302, 8.94], [1.886, 4.071, 9.402], [7.946, 9.245, 11.238], [5.408, 3.419, 7.494], [9.9, 5.67, 8.196], [2.148, 9.681, 12.099], [4.692, 10.528, 13.153], [10.489, 1.35, 7.479], [3.357, 1.663, 6.199], [1.641, 5.168, 10.586], [8.288, 2.269, 6.559], [8.799, 3.223, 11.587], [2.951, 5.599, 11.438], [6.268, 10.118, 13.089], [7.768, 7.886, 10.421], [9.252, 4.658, 5.709], [2.946, 2.609, 7.48], [0.332, 9.541, 6.048], [3.574, 9.317, 12.835], [2.288, 4.052, 7.808], [7.985, 3.82, 6.241], [8.599, 2.178, 9.195], [7.777, 2.619, 10.496], [4.647, 9.438, 7.28], [2.817, 10.342, 9.322], [0.233, 6.815, 6.026], [1.908, 10.267, 7.998], [6.268, 4.406, 8.484], [8.918, 1.454, 7.797], [4.84, 5.424, 5.877], [3.648, 4.635, 12.54], [10.433, 8.205, 8.275], [3.753, 0.75, 17.256], [6.639, 3.701, 9.932], [7.622, 9.087, 7.554], [9.169, 7.075, 10.345], [4.16, 0.255, 6.427], [5.475, 5.844, 8.451], [9.658, 4.279, 12.448], [4.175, 7.852, 7.033], [10.364, 5.351, 6.664], [8.543, 8.26, 6.501], [1.026, 4.237, 6.807], [2.91, 4.036, 15.39], [8.463, 9.794, 15.292], [4.233, 2.712, 5.283], [7.219, 1.3, 11.252], [5.255, 3.833, 5.898], [9.947, 4.11, 14.052], [7.374, 1.008, 24.615], [10.078, 3.04, 20.306], [7.377, 4.508, 24.625], [2.123, 1.006, 24.616], [6.158, 4.015, 20.796], [3.418, 9.749, 24.246], [1.249, 7.439, 16.649], [9.334, 6.309, 20.79], [10.144, 2.756, 22.856], [0.773, 1.5, 20.561], [5.901, 1.116, 21.188], [3.571, 4.271, 21.13], [9.816, 8.008, 24.668], [7.422, 6.255, 22.663], [2.6, 0.544, 15.685], [0.501, 3.221, 18.511], [7.419, 9.758, 22.658], [10.873, 3.019, 16.5], [3.441, 0.888, 20.376], [10.691, 7.802, 20.946], [5.999, 1.958, 19.029], [7.423, 2.765, 22.661], [3.534, 2.86, 18.748], [8.842, 5.757, 14.804], [2.171, 6.252, 22.663], [3.421, 2.752, 24.249], [7.375, 8.009, 24.617], [10.438, 9.086, 19.314], [4.949, 6.364, 19.86], [8.67, 9.755, 24.242], [4.891, 9.751, 22.856], [0.757, 1.006, 23.142], [8.671, 2.754, 24.246], [1.242, 1.292, 17.071], [8.671, 6.255, 24.248], [3.42, 6.25, 24.251], [0.756, 8.005, 23.142], [4.564, 8.002, 24.673], [7.249, 0.219, 20.043], [4.569, 4.5, 24.675], [10.855, 4.757, 21.044], [6.005, 8.002, 23.146], [7.725, 7.216, 20.042], [4.893, 6.253, 22.863], [2.028, 1.486, 18.955], [2.122, 8.002, 24.618], [0.76, 4.506, 23.146], [1.806, 9.826, 19.09], [3.723, 9.447, 19.98], [9.815, 1.003, 24.667], [10.142, 9.756, 22.85], [10.079, 6.992, 18.678], [4.563, 0.997, 24.669], [2.173, 2.762, 22.662], [1.856, 4.677, 16.459], [9.693, 10.051, 17.61], [5.8, 9.136, 20.106], [3.08, 6.039, 20.652], [6.01, 4.505, 23.15], [9.758, 7.684, 14.482], [4.535, 2.618, 20.595], [8.343, 2.094, 19.832], [4.896, 2.755, 22.862], [2.169, 9.753, 22.659], [9.819, 4.503, 24.669], [6.005, 1.003, 23.143], [3.2, 7.998, 21.029], [5.113, 2.258, 17.289], [2.126, 4.505, 24.624], [5.722, 8.993, 15.72], [10.143, 6.255, 22.859], [2.097, 2.61, 15.172], [4.405, 8.181, 16.375], [7.105, 6.968, 14.034], [6.695, 1.382, 16.373], [6.146, 7.459, 19.21], [7.165, 3.58, 19.435], [4.407, 3.793, 15.994], [9.064, 9.987, 20.261], [2.996, 9.025, 15.669], [7.245, 10.157, 18.094], [9.912, 5.192, 16.541], [9.965, 9.4, 14.035], [2.948, 4.824, 13.985], [8.961, 0.117, 12.997], [5.885, 5.344, 16.514], [6.705, 6.034, 12.658], [0.79, 6.126, 17.572], [4.381, 6.444, 15.842], [0.787, 9.016, 12.697], [8.557, 5.493, 12.675], [6.202, 4.109, 17.846], [8.258, 0.361, 16.732], [6.399, 6.825, 17.414], [8.675, 4.63, 19.719], [4.264, 8.441, 18.179], [2.047, 5.946, 18.864], [7.24, 4.848, 15.428], [9.197, 1.943, 16.453]]}, "run_times": ["melt and quench of 2 cells with the learned potential PET-MAD, 64 runs (172 atoms): 2,129 to 6,232 s each on 4 vCPUs (AMD EPYC, Intel Xeon).", "r²SCAN relaxation, 128 runs (172 atoms): 163 to 1,168 s each on 16 vCPUs (AMD EPYC, Intel Xeon).", "HSE06 single point, 4 runs (172 atoms): 788 to 1,011 s each on 16 vCPUs (AMD EPYC)."]}